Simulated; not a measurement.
{"formula": "CrO3", "space_group": "Ama2", "property": "shifts of the vibrations at Γ with pressure", "method": {"name": "harmonic modes at Γ, from force constants by displacements in r²SCAN+rVV10, in cells with 2% less and more volume, with the shape and atoms relaxed", "program": "The DFT code, with our own scripts for the modes and their slopes", "known_error": "In our tests on 14 insulators without moments, half of 62 measured slopes, all under 10 cm⁻¹ per GPa, were met within 0.4, and nine in ten within 1.1."}, "notes": ["A Grüneisen parameter is −d ln ν/d ln V, and a slope is that times the frequency over the bulk modulus, both at zero pressure and 0 K.", "In our tests, two codes' Grüneisen parameters differed by up to 0.15 for lines above 170 cm⁻¹, and mostly by up to 0.4 for those from 90 to 150, and none under 90 was compared. For a line near 90 cm⁻¹ that pressure softens fast, they were −5.9 and −4.4.", "Polar modes are taken at their transverse frequencies.", "The remaining notes are on the crystal's structure and ground state.", "The gap in r²SCAN+rVV10 is typically 20 to 30% too narrow, by our tests."], "values": {"highest_mode_slope_cm-1_per_GPa": 1.0, "highest_mode_gruneisen_parameter": 0.02, "least_gruneisen_parameter_of_modes_from_50_cm-1": -0.21, "modes": [{"frequency_cm-1": 80, "symmetry": "B2", "allowed_in": "Raman and infrared", "gruneisen_parameter": 3.0, "slope_cm-1_per_GPa": 12.2, "kinetic_energy_and_motion": "O 70%, Cr 30%"}, {"frequency_cm-1": 87, "symmetry": "B1", "allowed_in": "Raman and infrared", "gruneisen_parameter": 2.2, "slope_cm-1_per_GPa": 9.8, "kinetic_energy_and_motion": "O 99%"}, {"frequency_cm-1": 103, "symmetry": "A2", "allowed_in": "Raman", "gruneisen_parameter": 0.2, "slope_cm-1_per_GPa": 0.9, "kinetic_energy_and_motion": "O 92%"}, {"frequency_cm-1": 124, "symmetry": "A1", "allowed_in": "Raman and infrared", "gruneisen_parameter": 2.5, "slope_cm-1_per_GPa": 16.1, "kinetic_energy_and_motion": "O 85%"}, {"frequency_cm-1": 225, "symmetry": "A2", "allowed_in": "Raman", "gruneisen_parameter": 0.27, "slope_cm-1_per_GPa": 3.1, "kinetic_energy_and_motion": "O 93%"}, {"frequency_cm-1": 229, "symmetry": "B2", "allowed_in": "Raman and infrared", "gruneisen_parameter": 0.64, "slope_cm-1_per_GPa": 7.5, "kinetic_energy_and_motion": "O 67%, Cr 33%"}, {"frequency_cm-1": 242, "symmetry": "B1", "allowed_in": "Raman and infrared", "gruneisen_parameter": 0.04, "slope_cm-1_per_GPa": 0.4, "kinetic_energy_and_motion": "O 98%"}, {"frequency_cm-1": 252, "symmetry": "A1", "allowed_in": "Raman and infrared", "gruneisen_parameter": 0.36, "slope_cm-1_per_GPa": 4.6, "kinetic_energy_and_motion": "O 60%, Cr 40%"}, {"frequency_cm-1": 330, "symmetry": "B2", "allowed_in": "Raman and infrared", "gruneisen_parameter": 0.07, "slope_cm-1_per_GPa": 1.2, "kinetic_energy_and_motion": "O 90%"}, {"frequency_cm-1": 339, "symmetry": "B1", "allowed_in": "Raman and infrared", "gruneisen_parameter": -0.21, "slope_cm-1_per_GPa": -3.6, "kinetic_energy_and_motion": "O 73%, Cr 27%"}, {"frequency_cm-1": 351, "symmetry": "A2", "allowed_in": "Raman", "gruneisen_parameter": -0.11, "slope_cm-1_per_GPa": -2.0, "kinetic_energy_and_motion": "O 90%"}, {"frequency_cm-1": 398, "symmetry": "A1", "allowed_in": "Raman and infrared", "gruneisen_parameter": 0.1, "slope_cm-1_per_GPa": 2.0, "kinetic_energy_and_motion": "O 94%"}, {"frequency_cm-1": 427, "symmetry": "B2", "allowed_in": "Raman and infrared", "gruneisen_parameter": 0.15, "slope_cm-1_per_GPa": 3.2, "kinetic_energy_and_motion": "O 82%, Cr 18%"}, {"frequency_cm-1": 513, "symmetry": "A1", "allowed_in": "Raman and infrared", "gruneisen_parameter": 0.09, "slope_cm-1_per_GPa": 2.4, "kinetic_energy_and_motion": "O 64%, Cr 36%"}, {"frequency_cm-1": 585, "symmetry": "A2", "allowed_in": "Raman", "gruneisen_parameter": 0.07, "slope_cm-1_per_GPa": 2.2, "kinetic_energy_and_motion": "Cr 75%, O 25%"}, {"frequency_cm-1": 690, "symmetry": "B1", "allowed_in": "Raman and infrared", "gruneisen_parameter": 0.18, "slope_cm-1_per_GPa": 6.3, "kinetic_energy_and_motion": "O 82%, Cr 18%; stretches Cr–O"}, {"frequency_cm-1": 924, "symmetry": "B2", "allowed_in": "Raman and infrared", "gruneisen_parameter": 0.11, "slope_cm-1_per_GPa": 5.2, "kinetic_energy_and_motion": "O 89%; stretches Cr–O"}, {"frequency_cm-1": 1039, "symmetry": "B2", "allowed_in": "Raman and infrared", "gruneisen_parameter": 0.02, "slope_cm-1_per_GPa": 0.9, "kinetic_energy_and_motion": "O 82%, Cr 18%; stretches Cr–O"}, {"frequency_cm-1": 1041, "symmetry": "A1", "allowed_in": "Raman and infrared", "gruneisen_parameter": -0.03, "slope_cm-1_per_GPa": -1.8, "kinetic_energy_and_motion": "O 70%, Cr 30%; stretches Cr–O"}, {"frequency_cm-1": 1056, "symmetry": "B2", "allowed_in": "Raman and infrared", "gruneisen_parameter": 0.0, "slope_cm-1_per_GPa": 0.0, "kinetic_energy_and_motion": "O 73%, Cr 27%; stretches Cr–O"}, {"frequency_cm-1": 1068, "symmetry": "A1", "allowed_in": "Raman and infrared", "gruneisen_parameter": 0.02, "slope_cm-1_per_GPa": 1.0, "kinetic_energy_and_motion": "O 79%, Cr 21%; stretches Cr–O"}], "bulk_modulus_GPa": 20, "percent_change_of_axes_for_1_percent_of_volume": {"a": 0.09, "b": 0.56, "c": 0.36}}, "structure": {"cell": {"a": 5.684, "b": 8.253, "c": 4.683}, "sites": [["Cr", "4b", 0.25, 0.1033, 0], ["O", "4a", 0, 0, 0.1158], ["O", "4b", 0.25, 0.1192, 0.6679], ["O", "4b", 0.25, 0.2778, 0.1313]], "relaxed_in": "r²SCAN+rVV10", "starting_structure": "a calculated one from the Materials Project"}, "ground_state": {"method": "r²SCAN+rVV10", "program": "dft", "energy_above_hull_meV_per_atom": 43, "magnetic_order": "none"}, "notes_on_the_results": {"notes": ["A separate calculation of its harmonic spectrum, by frozen waves, found no imaginary mode at its own wavevectors."]}, "run_times": {"this_property": ["r²SCAN+rVV10 relaxation in a fixed cell, 8 runs (8 atoms, 384 k-points): from 6 s (1 step) to 15 s (6 steps) on 16 vCPUs (AMD EPYC), summing to 74 s.", "r²SCAN+rVV10 finite-difference Γ-point phonons with their ground state, 3 runs (8 atoms, 144 k-points): 38 to 65 s each on 16 vCPUs (Intel Xeon), summing to 2.5 min.", "Together these used 60 vCPU-minutes."]}}